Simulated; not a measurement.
{"material": "amorphous Dy₀.₈Si₀.₂O₁.₆ on SiGe", "family": "amorphous insulators on silicon, germanium and other cubic channels", "design": {"channel": "SiGe", "host": "Dy", "guest": "Si", "share": 0.2, "nitrogen": 0}, "what": "band alignment of amorphous Dy₀.₈Si₀.₂O₁.₆ and SiGe(001), as the mean of 10 stacks", "method": "A stack is periodic, with two abrupt interfaces on SiGe(001), and has no native oxide, interlayer, hydrogen or fixed charge. The insulator has just enough extra anions to take the electrons of the faces' cut bonds. The channel is an unstrained, ordered cell of eight atoms, and not a random alloy. The insulator was melted and quenched between the faces by the learned potential PET-MAD, with every mass set to 25 u, under restraints that keep the channel whole, its back bonds free of anions, the anions apart and the film unpolarised. Then r²SCAN relaxed it for up to about eight steps at one k-point, with the channel's inner planes held, and lined up the two sides by the potentials at their atoms. The insulator's edges are medians over 6 cells of the glass alone, which PET-MAD quenched and r²SCAN relaxed. They are from PBE0 with 1/ε∞ of exact exchange, in one snapshot of PET-MAD's zero-point and 300 K vibrations. The channel's edges are HSE06's at r²SCAN's lattice, with the valence edge raised as spin–orbit coupling raises r²SCAN's. The code is our DFT code, but for the channel's lattice and spin–orbit shift and the glass's ε∞, which are VASP's. The optical permittivity is from r²SCAN in VASP.", "check_against_measurements": {"summary": "This method failed its check, against internal photoemission from one group on 12 channels and photoemission from seven groups on silicon. Between channels, a change in the insulator's conduction edge over the channel's valence edge was 0.68 eV off (root mean square), where 0.5 was allowed and predicting no change gives 0.70. A change of insulator was 0.69 eV off for electrons, against 0.64, and 0.87 for holes, against 0.92. Without silica, both were about twice as far off as predicting no change. Against internal photoemission, the conduction edges of insulators other than silica lay 0.5 eV too low on silicon, on average, and 0.5 eV too high on germanium. Barriers for holes were 0.7 eV too high on average, and Al₂O₃'s and HfO₂'s on silicon 0.9 to 2.3 eV too high. Nine of the alloy channels weren't compared, SiGe among them. The channel's gap, which the barrier for electrons subtracts, is unchecked, as are the density, the permittivity and the bonds.", "properties": {}}, "known_limit": "Where our DFT code holds a lanthanide's 4f shell in the core, it uses pslibrary's PAW files with an added f projector. That projector was set by agreement with VASP, so a repeat in VASP isn't wholly independent.", "caveats": ["The potential feels no long-range field, and it sets where the ions near the interface end up, and so the interface's dipole. Melting eight pairs again in r²SCAN moved their mean barriers by up to 0.7 eV, and the standard errors leave that out.", "A stack has a gap if r²SCAN gives it over 0.3 eV at its one k-point. The others are averaged in, and the mean is unsound if they are the majority.", "The learned potential treated Dy as Y. DFT has Dy with its 4f shell in the core, so the edges leave out any 4f levels.", "By our own rule, a cell is partly crystallised if its cations' strongest Bragg peak is over half a perfect crystal's. Glassy ones have 0.15 to 0.4 of it, and some lie between.", "The hybrid's gaps of these glasses can miss those of real films by about 2 eV either way. Silica's is 9.9 eV against a measured 8.9 (Afanas'ev and Stesmans, 2000)."], "percent_of_stacks_with_a_gap": 90.0, "channel_gap_ev": 0.881, "values": {"electron_barrier_ev": 2.216, "hole_barrier_ev": 3.025, "insulator_gap_ev": 6.121, "density_g_cm3": 7.271, "optical_permittivity": 3.515}, "standard_errors_of_sampling": {"electron_barrier_ev": 0.166, "hole_barrier_ev": 0.146, "insulator_gap_ev": 0.073, "density_g_cm3": 0.053, "optical_permittivity": 0.021}, "standard_deviation_between_stacks_ev": 0.448, "with_the_glass_edges_from": {"r2scan": {"electron_barrier_ev": 1.555, "hole_barrier_ev": 1.884}, "hse06": {"electron_barrier_ev": 1.893, "hole_barrier_ev": 2.564}, "dielectric_dependent_pbe0_at_rest": {"electron_barrier_ev": 2.338, "hole_barrier_ev": 3.158}}, "partly_crystallised_but_counted_with_the_rest": {"stacks": "0 of 10", "cells_of_the_glass": "0 of 6"}, "definitions": "The barrier for holes is the channel's valence edge less the insulator's, and that for electrons is the insulator's conduction edge less the channel's. By our own rule, the glass's valence edge passes over one filled level for every 20 anions, which in oxides usually puts it 0.2 to 0.7 eV under the highest, and with nitrogen can put it further. Its conduction edge passes over up to as many empty levels that are spread over fewer than ten atoms.", "run_times": ["r²SCAN and HSE06 on the channel's crystal in our DFT code (8 atoms): 40 s on 16 vCPUs (AMD EPYC).", "melt, quench and vibrations of the glass with PET-MAD, 6 runs (104 atoms): 2,718 to 3,386 s each on 4 vCPUs (AMD EPYC).", "r²SCAN relaxation of the glass in our DFT code, 6 runs (104 atoms): 102 to 587 s each on 16 vCPUs (AMD EPYC, Intel Xeon).", "levels of the glass in our DFT code, once with HSE06 and twice with dielectric-dependent PBE0, 6 runs (104 atoms): 257 to 673 s each on 16 vCPUs (AMD EPYC, Intel Xeon).", "melt and quench of the insulator on the channel with PET-MAD, 10 runs (221 atoms): 556 to 2,001 s each on 16 vCPUs (AMD EPYC, Intel Xeon).", "r²SCAN relaxation of the stack in our DFT code, 10 runs (221 atoms): 196 to 421 s each on 16 vCPUs (AMD EPYC, Intel Xeon)."]}